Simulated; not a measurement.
{"series": "Core levels after adsorption of light diatomic gases on bare In₀.₅Ga₀.₅As(110)", "what_changes": "the molecule", "about": "These values are gathered from the members' own records, and the series may have further members that aren't given here. A pair of members is compared in the methods that have both. The methods disagree on it if two put it in opposite orders, each by more than any stated margin, and it's otherwise too close to tell if one is within that margin. Signs are counted likewise. A percentage is null where the mean size is within the margin. Agreement between methods doesn't show that they're right.", "quantities": [{"quantity": "O 1s binding energy from the clean face's vacuum level, in eV", "methods_and_checks": ["Plane-wave PAW DFT in VASP 6.6.1, as the difference of total energies with and without a core hole, corrected on a surface for the hole's periodic images. Each functional takes the same structure, which r²SCAN+rVV10 in our DFT code relaxed, mostly from a learned potential's proposal. Each element's binding energies are tied to one measured line, so the functionals' agreement on their size shows little, and it's their changes between members that test them. The runs have a frozen core, and on our test molecules r²SCAN's 2p shifts of Al, Si, P and S were on average 6 to 7% larger than all-electron PySCF's, by up to 0.6 eV, and some metals' were off by as large a share or more. A small shift whose initial- and final-state parts nearly cancel can be off by a larger one. A member with unlike atoms of an element gives the sort that its note names. Unless the quantity names an element, that atom can be of another element from one member to the next, as the one that binds comes first. Outside metals each face has its own zero, its vacuum level, so a change of binding energy between faces includes that of their potentials, and spectra wouldn't show it as it stands. Members can differ in their site and coverage, and their own records have the known errors."], "members": [{"member": "CO", "note": "1s of O in CO, bonded to C; its own record has a doubt; its sort is unchecked against measurements. Its energy was slow to settle, probably as electrons drifted into a level that the hole pulls down, so every functional's value may include some or all of that transfer.", "r²SCAN": 539.13, "HSE06": 539.37, "PBEsol": 538.94}, {"member": "O2", "note": "1s of O in O2, bonded to O, and to Ga and In of the surface; its own record has a doubt; its sort is unchecked against measurements. Its energy was slow to settle, probably as electrons drifted into a level that the hole pulls down, so every functional's value may include some or all of that transfer.", "r²SCAN": 536.24, "HSE06": 536.3, "PBEsol": 536.3}], "agreement": {"margin": 0.1, "all methods": {"on_each_member's_sign": {"agree": 2, "disagree": 0}, "on_each_pair's_order": {"agree": 1, "disagree": 0}}, "HSE06 against r²SCAN": {"on_each_member's_sign": {"agree": 2, "disagree": 0}, "on_each_pair's_order": {"agree": 1, "disagree": 0}, "mean_difference": 0.15, "mean_absolute_difference_as_percent_of_the_mean_size": 0.0, "mean_absolute_difference_in_changes_between_members_as_percent_of_their_mean_size": 6.2}, "PBEsol against r²SCAN": {"on_each_member's_sign": {"agree": 2, "disagree": 0}, "on_each_pair's_order": {"agree": 1, "disagree": 0}, "mean_difference": -0.065, "mean_absolute_difference_as_percent_of_the_mean_size": 0.0, "mean_absolute_difference_in_changes_between_members_as_percent_of_their_mean_size": 8.7}}}, {"quantity": "shift from the substrate's own line, of a surface atom that the species has changed, in eV", "methods_and_checks": ["Plane-wave PAW DFT in VASP 6.6.1, as the difference of total energies with and without a core hole, corrected on a surface for the hole's periodic images. Each functional takes the same structure, which r²SCAN+rVV10 in our DFT code relaxed, mostly from a learned potential's proposal. Each element's binding energies are tied to one measured line, so the functionals' agreement on their size shows little, and it's their changes between members that test them. The runs have a frozen core, and on our test molecules r²SCAN's 2p shifts of Al, Si, P and S were on average 6 to 7% larger than all-electron PySCF's, by up to 0.6 eV, and some metals' were off by as large a share or more. A small shift whose initial- and final-state parts nearly cancel can be off by a larger one. A member with unlike atoms of an element gives the sort that its note names. Unless the quantity names an element, that atom can be of another element from one member to the next, as the one that binds comes first. Outside metals each face has its own zero, its vacuum level, so a change of binding energy between faces includes that of their potentials, and spectra wouldn't show it as it stands. Members can differ in their site and coverage, and their own records have the known errors."], "members": [{"member": "CO", "note": "2p3/2 of surface Ga bonded to 3 As, and to C of the species; its sort is unchecked against measurements", "r²SCAN": 0.25, "HSE06": 0.26, "PBEsol": 0.24}, {"member": "O2", "note": "2p3/2 of surface Ga bonded to 3 As, and to O of the species; its sort is unchecked against measurements", "r²SCAN": 0.12, "HSE06": 0.13, "PBEsol": 0.09}], "agreement": {"margin": 0.1, "all methods": {"on_each_member's_sign": {"agree": 1, "disagree": 0, "too_close_to_tell": 1}, "on_each_pair's_order": {"agree": 1, "disagree": 0}}, "HSE06 against r²SCAN": {"on_each_member's_sign": {"agree": 2, "disagree": 0}, "on_each_pair's_order": {"agree": 1, "disagree": 0}, "mean_difference": 0.01, "mean_absolute_difference_as_percent_of_the_mean_size": 5.4, "mean_absolute_difference_in_changes_between_members_as_percent_of_their_mean_size": 0.0}, "PBEsol against r²SCAN": {"on_each_member's_sign": {"agree": 1, "disagree": 0, "too_close_to_tell": 1}, "on_each_pair's_order": {"agree": 1, "disagree": 0}, "mean_difference": -0.02, "mean_absolute_difference_as_percent_of_the_mean_size": 10.8, "mean_absolute_difference_in_changes_between_members_as_percent_of_their_mean_size": 15.4}}}]}